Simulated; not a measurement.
{"formula": "K3Bi3TiS8", "space_group": "R-3m", "property": "band gap", "method": {"name": "HSE06, without phonons or spin–orbit coupling, but for the values that name the coupling", "program": "dft", "known_error": "In our tests on 56 compounds of Tl, Pb or Bi, HSE06 without spin–orbit coupling missed the measured gap by 0.5 eV on average, and was usually too wide."}, "notes": ["The change that spin–orbit coupling makes to the gap is from HSE06 made self-consistent with it.", "In our tests on 16 gaps under 4 eV, HSE06 with the coupling was 0.2 eV narrower than measured on average, and it can be 1 eV narrower in an ionic crystal.", "Coordinates of k are in the reciprocal axes of the conventional cell."], "values": {"band_gap_eV": 2.01, "gap_type": "direct", "valence_top_at": "zone-boundary point k = (0.5, 0, 0.5)", "conduction_bottom_at": "zone-boundary point k = (0.5, 0, 0.5)", "least_direct_gap_eV": 2.01, "band_gap_with_spin_orbit_eV": 1.82, "least_direct_gap_with_spin_orbit_eV": 1.82}, "structure": {"cell": {"a": 7.935, "c": 22.338}, "sites": [["K", "9d", 0.5, 0, 0.5], ["Bi", "9e", 0.5, 0, 0], ["Ti", "3a", 0, 0, 0], ["S", "6c", 0, 0, 0.261], ["S", "18h", 0.1488, 0.8512, 0.0637]], "relaxed_in": "r²SCAN+rVV10", "starting_structure": "a calculated one from the Alexandria database"}, "ground_state": {"method": "r²SCAN+rVV10", "program": "dft", "energy_above_hull_meV_per_atom": 24, "band_gap_eV": 1.41, "band_gap_with_spin_orbit_eV": 1.3, "magnetic_order": "none"}, "notes_on_the_results": {"notes": ["The valence bands are as high at a point near k = (0.36, 0.14, 0.5), to within 0.01 eV."]}, "run_times": {"this_property": ["HSE06 single point with band energies, 2 runs (15 atoms, bands at 3 k-points): 43 s (16 k-points) and 1.8 min (50 k-points) on 16 vCPUs (Intel Xeon).", "HSE06+SOC single point with band energies (15 atoms, 16 k-points, bands at 3 k-points): 2.2 min on 32 vCPUs (Intel Xeon).", "Together these used 1.8 vCPU-hours."]}}